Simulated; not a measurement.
{"formula": "CaAuBi2", "space_group": "I4/mmm", "property": "relaxed structure and formation energy", "method": {"name": "r²SCAN+rVV10", "program": "dft"}, "notes": ["The values with spin–orbit coupling rest on a further run, with no atom moved. All the others leave it out.", "The hull is built from a list of measured and predicted phases of these elements, in the same method. Most of those were relaxed by a learned potential and then loosely by DFT, which in a few left the potential's cell as it was.", "In our tests the cohesive energies of 22 transition metals missed by 0.4 eV per atom on average, and a compound carries its elements' errors in proportion.", "Without spin–orbit coupling, which lowers free atoms of Tl, Pb, Bi and Po, the cohesive energy is too high.", "The states at the Fermi level are averaged over about 0.1 eV.", "A label such as Bi1 counts that element's sites, in the structure's order.", "The formation energy is relative to fcc Ca, fcc Au and rhombohedral Bi.", "Our list of phases has no other structure of this formula, so none was compared."], "values": {"formation_energy_eV_per_atom": -0.495, "energy_above_hull_meV_per_atom": 100, "cohesive_energy_eV_per_atom": 3.28, "band_gap_eV": 0.0, "states_at_fermi_level_per_eV_per_atom": 0.47, "unenhanced_sommerfeld_coefficient_mJ_per_K2_per_mol_of_atoms": 1.11, "density_g_per_cm3": 10.35, "volume_Å3_per_atom": 26.27, "magnetic_order": "none", "formation_energy_with_spin_orbit_eV_per_atom": -0.491, "band_gap_with_spin_orbit_eV": 0.0, "states_at_fermi_level_with_spin_orbit_per_eV_per_atom": 0.33, "dimensions_of_bonding": 3, "is_polar": false, "nearest_neighbours_Å": {"Au–Bi": 2.97, "Ca–Au": 3.22, "Bi–Bi": 3.29}, "neighbours": {"Ca": "4 Au at 3.22 Å and 8 Bi (4 at 3.31 and 4 at 3.51 Å) [cuboctahedron; 1 more Bi at 4.07 Å]", "Au": "4 Bi at 2.97 Å, 4 Ca at 3.22 Å and 4 Au at 3.29 Å", "Bi1": "4 Bi at 3.29 Å and 4 Ca at 3.51 Å", "Bi2": "4 Au at 2.97 Å and 4 Ca at 3.31 Å"}, "lowest_mixture_of_other_formulas": [{"formula": "CaAuBi", "space_group": "F-43m", "share_of_atoms": 0.75, "formation_energy_eV_per_atom": -0.794, "structure_is_from": "the Materials Project"}, {"formula": "Bi", "share_of_atoms": 0.25}], "energy_above_that_mixture_meV_per_atom": 100}, "structure": {"cell": {"a": 4.651, "c": 19.431}, "sites": [["Ca", "4e", 0, 0, 0.1353], ["Au", "4d", 0, 0.5, 0.25], ["Bi", "4c", 0, 0.5, 0], ["Bi", "4e", 0, 0, 0.345]], "relaxed_in": "r²SCAN+rVV10", "before_relaxation": {"source": "a calculated one from the Alexandria database", "space_group": "I4/mmm", "cell": {"a": 4.914, "c": 18.084}, "sites": [["Ca", "4e", 0, 0, 0.1412], ["Au", "4d", 0, 0.5, 0.25], ["Bi", "4c", 0, 0.5, 0], ["Bi", "4e", 0, 0, 0.3563]]}}, "notes_on_the_results": {"notes": ["DFT reaches this structure both by itself and after a learned potential has taken the relaxation's first steps. No distortion of lower symmetry was looked for, except any that an order of spins or orbitals brings, so the crystal may be unstable against one.", "No moments survive from a start with parallel spins."], "on_the_method": {"known_error": "On compounds with a large volume per atom in our tests, it missed measured formation enthalpies by 0.06 eV per atom and volumes by 1.7% on average. Its competing phases and elements may have used any of our builds. Put on one zero, their energies agreed within 0.13 meV per atom in nine of ten, but about one magnetic run in fifty ended in another state."}}, "run_times": {"relaxation_and_ground_state": ["The learned potential PET-MAD, first guess at the structure, which DFT may not use (8 atoms): 12 s on 4 vCPUs (AMD EPYC).", "r²SCAN+rVV10 single point, 5 runs (8 atoms): from 9 s (144 k-points, light settings) to 17 s (512 k-points) on 4 vCPUs (AMD EPYC), summing to 61 s.", "r²SCAN+rVV10 relaxation (8 atoms, 243 k-points, 5 steps): 7 s on 16 vCPUs (AMD EPYC).", "r²SCAN+rVV10 relaxation, 2 runs (8 atoms, 64 k-points): 8 s (2 steps) and 16 s (8 steps) on 4 vCPUs (AMD EPYC).", "r²SCAN+rVV10 single point with band energies (8 atoms, 243 k-points, bands at 127 k-points): 20 s on 16 vCPUs (AMD EPYC).", "r²SCAN+rVV10 single point with density of states (8 atoms, 147 k-points, 1,176-point k-mesh for the density of states): 12 s on 16 vCPUs (AMD EPYC).", "r²SCAN+rVV10+SOC single point with density of states (8 atoms, 147 k-points, 1,176-point k-mesh for the density of states): 21 s on 16 vCPUs (AMD EPYC).", "Together these used 22 vCPU-minutes."]}}